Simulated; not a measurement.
{"formula": "K2ThMo3O12", "space_group": "C2/c", "property": "band gap", "method": {"name": "HSE06, without phonons or spin–orbit coupling, but for the values that name the coupling", "program": "dft"}, "notes": ["The change that spin–orbit coupling makes to the gap is from HSE06 made self-consistent with it.", "Coordinates of k are in the reciprocal axes of the conventional cell."], "caution": "The crystal's structure or ground state is in some doubt; see the notes after the results.", "structure": {"cell": {"a": 17.741, "b": 12.122, "c": 5.371, "beta": 105.65}, "sites": [["K", "8f", 0.1676, 0.1221, 0.4225], ["Th", "4e", 0, 0.3714, 0.25], ["Mo", "4e", 0, 0.8571, 0.25], ["Mo", "8f", 0.1562, 0.3898, 0.8973], ["O", "8f", 0.0424, 0.2272, 0.5405], ["O", "8f", 0.0734, 0.0606, 0.9346], ["O", "8f", 0.074, 0.4604, 0.6516], ["O", "8f", 0.1084, 0.3121, 0.0971], ["O", "8f", 0.2062, 0.3009, 0.7509], ["O", "8f", 0.2229, 0.4729, 0.1115]], "relaxed_in": "r²SCAN", "starting_structure": "a measured one from the Crystallography Open Database"}, "values": {"band_gap_eV": 5.04, "gap_type": "indirect, but nearly direct", "valence_top_at": "zone-boundary point k = (0.5, 0.5, 0)", "conduction_bottom_at": "Γ", "least_direct_gap_eV": 5.06, "least_direct_gap_at": "zone-boundary point k = (0.5, 0.5, 0)", "band_gap_with_spin_orbit_eV": 5.04, "least_direct_gap_with_spin_orbit_eV": 5.06}, "ground_state": {"method": "r²SCAN", "program": "dft", "energy_above_hull_meV_per_atom": 0, "band_gap_eV": 3.99, "band_gap_with_spin_orbit_eV": 3.99, "magnetic_order": "none"}, "notes_on_the_results": {"notes": ["The remaining notes are on the crystal's structure and ground state.", "Learned potentials relaxed some other structures of this formula and put them higher, and DFT didn't calculate them, so one may still be lower."], "on_the_method": {"known_error": "In our tests on 35 oxides of early transition metals to which it gave over 4 eV, HSE06's gap was always wider than the measured one, mostly an edge of absorption, by 1.0 eV on average."}}, "run_times": {"this_property": ["HSE06 single point with band energies, 2 runs (36 atoms): 22 s (9 k-points, bands at 1 k-point) and 45 s (12 k-points, bands at 6 k-points) on 16 vCPUs (AMD EPYC).", "HSE06+SOC single point with band energies (36 atoms, 9 k-points, bands at 1 k-point): 89 s on 32 vCPUs (AMD EPYC).", "Together these used 65 vCPU-minutes."]}}